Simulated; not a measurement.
{"material": "amorphous SiO₂/largely crystalline HfO₂ with an oxide layer of 75% Ta and 25% Mg", "family": "dipole layers between amorphous silica and largely crystalline hafnia", "design": {"dopant": "Mg", "codopant": "Ta", "share": 75}, "added_cations_1e14_per_cm2": {"Mg": 1.81, "Ta": 5.44}, "method": "Learned potentials made this structure. NEP89 quenched the two films, and PET-MAD relaxed them, and then, with every mass set to 25 u, melted the middle of the stack at 5000 K, held it at 3200 K for 4.5 ps, cooled it to 1400 K in 9 ps and then to 100 K, and relaxed it. r²SCAN at 500 eV (PAW, Γ point, dipole correction) then relaxed it for up to 12 steps, towards 0.12 eV/Å. Atoms tagged 0 stayed where the potentials put them, and those tagged 2 moved as one body. The undoped stacks' and crystalline oxides' values were calculated beforehand in the DFT code, with the same PAW files. A threshold shift is the vacuum step of a blank, which is the same stack with a layer of HfO₂, less this stack's.", "check_against_measurements": "This method missed its check: for six elements, differences between mean shifts were 0.32 V off, where 0.25 was allowed and predicting no change gives 0.44. That supports a large change's direction, and not its size. The other quantities are unchecked.", "limits": "There is no silicon channel, gate metal or fixed charge, and the layer was put at the interface by hand. The potentials have no explicit long-range electrostatics. PET-MAD's energies favour large dipoles more than r²SCAN's do, so it probably exaggerates differences between layers. The slab's free faces can set its gap. The melt's height is fixed by an assumed volume for each oxide, which the added thickness mostly repeats.", "note": "This is one small glass. Its step scatters from glass to glass by 0.6 to 1.2 V, depending on the layer, so only the mean of many is a prediction. A state's shares are as the DFT code divides it among the atoms, and another division would give other shares.", "zero_of_the_shifts": "The blank only adds HfO₂ to HfO₂, which should shift nothing, yet its vacuum step lies 0.26 ± 0.05 V from that of the stack with no layer, for an unknown cause. So the zero of these shifts is unsure by about that much, and those from the blank were mostly more negative than the measured ones. This layer's mean shift is negative from the blank and positive from the stack with no layer, so the calculation doesn't show which way it moves a threshold.", "threshold_shift_of_all_cells_V": {"mean": -0.148, "standard_error": 0.067, "cells": 127, "mean_from_the_stack_with_no_layer": 0.116}, "r2SCAN": {"vacuum_step_hafnia_less_silica_eV": -1.022, "slab_gap_eV": 3.912, "highest_filled_state_shares": {"O": 0.95, "Si": 0.0, "Hf": 0.05, "Mg": 0.0, "Ta": 0.0}, "lowest_empty_state_shares": {"O": 0.37, "Si": 0.01, "Hf": 0.13, "Mg": 0.02, "Ta": 0.48}, "threshold_shift_V": -0.08, "largest_force_left_eV_per_angstrom": 0.107, "dopants": {"Mg": {"effective_coordination_number": 4.55, "oxygen_bond_angstrom": 2.053, "share_of_its_oxygens_on_Si": 0.22, "share_of_its_oxygens_on_Hf": 0.56}, "Ta": {"effective_coordination_number": 4.93, "oxygen_bond_angstrom": 1.939, "share_of_its_oxygens_on_Si": 0.25, "share_of_its_oxygens_on_Hf": 0.61}}, "Si_O_Si_bridges": 42, "oxygens_on_one_Si": 12, "O_O_bonds": 0}, "structure_from_the_learned_potentials": {"cell_angstrom": [10.5, 10.5, 29.0], "elements": "O Si O Si O O Si Si O Si O Si O O O O Si O O O O Si Si O O O Si O O O O O Si O O O O Si O O O O Si O O Si Si Si O O O Si O O Si O O O O O O Si Si O O O O O Si Si Si Si O O O O O Hf O Hf O Hf O O O O Hf O O O Hf O O O Hf Hf O O O O O Hf O O O Hf O O O O O Hf Hf Hf Hf Hf Hf O O Hf O O O O Hf Hf O Hf O O Hf O Hf O O O O Hf Hf Hf O O O O Mg O Ta O Ta O O O O O Mg O O O O O Ta O O Ta O Ta Ta O O", "tags": "1100011110000011101010000110011010101000100101000000110010011111111111001212111211112212122112111112212212221221121221222122121222221111221212111111111111111111111111111", "positions_angstrom": [[5.386, 3.198, 13.834], [6.435, 2.637, 10.98], [5.775, 4.204, 5.38], [0.482, 7.724, 6.023], [7.397, 4.171, 7.39], [3.152, 3.872, 9.753], [5.498, 10.367, 10.602], [5.478, 7.934, 12.201], [5.579, 3.951, 11.423], [7.151, 4.893, 5.943], [1.87, 5.605, 8.258], [2.647, 4.184, 8.269], [4.549, 8.046, 6.281], [10.038, 4.964, 7.255], [6.97, 2.707, 9.47], [7.479, 5.407, 10.189], [6.445, 6.567, 9.67], [0.224, 9.252, 5.479], [7.581, 7.751, 9.626], [6.677, 8.81, 7.394], [5.408, 1.391, 11.072], [1.114, 0.074, 5.931], [10.056, 5.0, 5.623], [2.691, 8.866, 8.184], [0.391, 0.531, 7.3], [1.714, 5.036, 11.545], [2.3, 3.581, 11.088], [0.072, 7.45, 7.599], [1.223, 1.496, 5.15], [10.074, 5.972, 9.734], [7.148, 0.8, 15.052], [8.544, 4.627, 5.119], [2.597, 9.224, 9.786], [0.797, 4.043, 5.143], [1.341, 2.432, 10.551], [3.434, 2.932, 5.434], [6.692, 10.231, 9.51], [5.918, 7.465, 6.912], [4.088, 4.281, 7.533], [10.306, 6.548, 5.141], [6.592, 7.352, 13.185], [8.363, 1.619, 7.485], [0.286, 5.98, 8.279], [9.451, 3.982, 11.281], [2.669, 10.062, 5.985], [4.544, 3.933, 12.688], [9.507, 0.617, 8.107], [7.537, 9.067, 8.74], [5.611, 6.534, 8.204], [2.092, 7.518, 5.971], [8.942, 9.605, 8.212], [4.738, 3.371, 6.337], [7.641, 2.334, 12.03], [8.865, 9.039, 13.93], [7.131, 2.637, 7.874], [1.788, 3.089, 7.397], [8.988, 6.426, 12.224], [5.706, 2.26, 7.107], [6.842, 6.506, 5.975], [5.375, 6.98, 10.845], [4.039, 9.895, 10.1], [9.188, 2.726, 12.296], [4.114, 0.038, 16.616], [4.003, 7.991, 12.859], [1.036, 5.017, 15.733], [1.422, 10.277, 10.342], [5.938, 9.43, 11.841], [9.797, 1.147, 9.588], [0.478, 1.09, 10.673], [8.996, 5.477, 10.851], [1.808, 2.898, 5.759], [3.081, 8.616, 6.619], [2.248, 7.374, 16.033], [2.01, 8.944, 23.877], [9.881, 3.328, 17.065], [5.51, 8.942, 23.873], [5.192, 6.713, 15.655], [0.143, 6.384, 19.789], [5.575, 5.47, 20.243], [3.76, 2.545, 23.439], [5.584, 6.54, 18.037], [7.302, 0.908, 19.505], [5.194, 10.158, 17.828], [1.795, 2.349, 16.329], [3.763, 4.014, 22.048], [7.262, 4.013, 22.057], [3.822, 6.138, 19.47], [2.018, 6.501, 23.822], [1.968, 0.048, 20.244], [0.259, 4.017, 22.06], [7.259, 2.54, 23.444], [9.082, 7.644, 19.996], [3.034, 5.202, 17.803], [9.009, 6.5, 23.828], [5.807, 8.317, 17.001], [0.339, 1.343, 19.794], [1.266, 2.92, 19.198], [8.084, 0.02, 17.57], [1.993, 5.6, 20.22], [2.013, 3.693, 23.869], [7.264, 1.288, 21.858], [6.019, 2.441, 15.472], [3.768, 6.543, 21.863], [0.252, 1.291, 21.862], [0.109, 5.578, 17.915], [5.512, 5.132, 22.345], [0.257, 9.263, 22.063], [7.263, 6.541, 21.866], [7.566, 3.624, 16.239], [3.758, 9.262, 22.056], [9.008, 3.692, 23.877], [9.449, 4.426, 15.368], [1.444, 3.941, 17.51], [3.761, 7.794, 23.45], [3.744, 10.006, 19.482], [0.26, 7.796, 23.457], [9.01, 5.133, 22.353], [2.812, 0.07, 17.624], [5.511, 1.249, 23.809], [7.26, 7.793, 23.453], [3.759, 1.288, 21.857], [9.046, 10.364, 20.158], [7.262, 9.26, 22.059], [5.511, 6.498, 23.823], [9.329, 9.088, 18.558], [0.258, 2.545, 23.447], [5.558, 0.071, 20.24], [5.511, 10.376, 22.34], [0.262, 6.543, 21.871], [9.008, 8.944, 23.881], [2.008, 10.38, 22.346], [5.507, 3.691, 23.87], [7.278, 6.591, 19.628], [3.754, 8.094, 19.252], [8.997, 2.272, 19.709], [8.912, 5.116, 20.075], [2.008, 1.253, 23.814], [9.008, 10.38, 22.347], [8.411, 3.654, 18.396], [2.013, 5.133, 22.347], [6.764, 2.516, 18.538], [9.006, 1.25, 23.82], [10.154, 1.409, 12.067], [7.252, 8.354, 18.588], [2.903, 8.577, 14.52], [9.427, 3.314, 13.796], [1.112, 0.641, 16.376], [2.392, 7.824, 10.603], [8.348, 7.25, 13.846], [4.399, 9.233, 15.71], [7.768, 5.557, 17.867], [3.926, 5.392, 13.079], [3.245, 3.033, 12.272], [0.64, 7.882, 18.482], [3.442, 5.702, 15.877], [0.22, 0.227, 18.109], [5.03, 4.17, 16.29], [7.623, 5.631, 14.89], [1.994, 10.19, 15.114], [1.579, 7.333, 13.377], [6.376, 5.426, 16.409], [7.348, 8.357, 15.784], [9.935, 0.728, 15.479], [0.536, 7.032, 16.589], [9.899, 8.673, 16.539], [8.429, 10.085, 15.606], [2.614, 6.655, 12.128], [9.767, 6.562, 15.119], [4.434, 1.448, 15.992]]}, "structure_after_r2SCAN": {"cell_angstrom": [10.5, 10.5, 29.0], "elements": "O Si O Si O O Si Si O Si O Si O O O O Si O O O O Si Si O O O Si O O O O O Si O O O O Si O O O O Si O O Si Si Si O O O Si O O Si O O O O O O Si Si O O O O O Si Si Si Si O O O O O Hf O Hf O Hf O O O O Hf O O O Hf O O O Hf Hf O O O O O Hf O O O Hf O O O O O Hf Hf Hf Hf Hf Hf O O Hf O O O O Hf Hf O Hf O O Hf O Hf O O O O Hf Hf Hf O O O O Mg O Ta O Ta O O O O O Mg O O O O O Ta O O Ta O Ta Ta O O", "tags": "1100011110000011101010000110011010101000100101000000110010011111111111001212111211112212122112111112212212221221121221222122121222221111221212111111111111111111111111111", "positions_angstrom": [[5.413, 2.878, 13.767], [6.434, 2.485, 10.972], [5.775, 4.204, 5.38], [0.482, 7.724, 6.023], [7.397, 4.171, 7.39], [3.143, 3.807, 9.739], [5.488, 10.221, 10.671], [5.536, 7.736, 12.198], [5.622, 3.818, 11.436], [7.151, 4.893, 5.943], [1.87, 5.605, 8.258], [2.647, 4.184, 8.269], [4.549, 8.046, 6.281], [10.038, 4.964, 7.255], [6.952, 2.627, 9.464], [7.517, 5.314, 10.094], [6.501, 6.506, 9.627], [0.224, 9.252, 5.479], [7.612, 7.708, 9.576], [6.677, 8.81, 7.394], [5.386, 1.258, 11.096], [1.114, 0.074, 5.931], [10.056, 5.0, 5.623], [2.691, 8.866, 8.184], [0.391, 0.531, 7.3], [1.703, 4.814, 11.57], [2.329, 3.396, 11.067], [0.072, 7.45, 7.599], [1.223, 1.496, 5.15], [10.105, 5.888, 9.74], [7.252, 0.333, 14.972], [8.544, 4.627, 5.119], [2.606, 9.068, 9.804], [0.797, 4.043, 5.143], [1.427, 2.217, 10.516], [3.434, 2.932, 5.434], [6.678, 10.16, 9.568], [5.918, 7.465, 6.912], [4.088, 4.281, 7.533], [10.306, 6.548, 5.141], [6.639, 7.096, 13.155], [8.363, 1.619, 7.485], [0.286, 5.98, 8.279], [9.441, 3.753, 11.13], [2.669, 10.062, 5.985], [4.57, 3.706, 12.684], [9.507, 0.617, 8.107], [7.537, 9.067, 8.74], [5.611, 6.534, 8.204], [2.092, 7.518, 5.971], [8.942, 9.605, 8.212], [4.738, 3.371, 6.337], [7.659, 2.117, 11.978], [8.99, 8.623, 13.893], [7.131, 2.637, 7.874], [1.788, 3.089, 7.397], [9.003, 6.122, 12.206], [5.706, 2.26, 7.107], [6.842, 6.506, 5.975], [5.43, 6.848, 10.813], [4.037, 9.726, 10.178], [9.212, 2.518, 12.184], [4.279, -0.426, 16.555], [4.05, 7.72, 12.827], [1.156, 4.56, 15.636], [1.398, 10.074, 10.335], [5.948, 9.267, 11.895], [9.826, 1.105, 9.584], [0.516, 0.914, 10.646], [9.013, 5.284, 10.788], [1.808, 2.898, 5.759], [3.081, 8.616, 6.619], [2.38, 6.902, 15.946], [2.132, 8.279, 23.757], [10.0, 2.823, 16.96], [5.632, 8.277, 23.753], [5.283, 6.216, 15.626], [0.266, 5.799, 19.679], [5.688, 4.842, 20.12], [3.883, 1.88, 23.319], [5.723, 5.989, 17.974], [7.409, 0.308, 19.383], [5.369, 9.687, 17.742], [1.938, 1.891, 16.185], [3.885, 3.349, 21.928], [7.384, 3.348, 21.937], [3.948, 5.574, 19.367], [2.141, 5.836, 23.702], [2.073, -0.58, 20.133], [0.382, 3.352, 21.941], [7.382, 1.875, 23.324], [9.194, 7.035, 19.89], [3.143, 4.702, 17.673], [9.132, 5.835, 23.709], [5.911, 7.796, 16.948], [0.474, 0.755, 19.689], [1.415, 2.314, 19.05], [8.208, -0.528, 17.503], [2.115, 4.984, 20.087], [2.136, 3.028, 23.749], [7.386, 0.623, 21.738], [6.113, 1.99, 15.319], [3.891, 5.877, 21.743], [0.375, 0.626, 21.743], [0.208, 5.06, 17.787], [5.635, 4.466, 22.225], [0.38, 8.598, 21.943], [7.385, 5.876, 21.746], [7.664, 3.115, 16.119], [3.881, 8.597, 21.936], [9.13, 3.026, 23.757], [9.534, 4.024, 15.325], [1.561, 3.423, 17.412], [3.884, 7.128, 23.33], [3.868, 9.461, 19.385], [0.382, 7.131, 23.337], [9.132, 4.467, 22.233], [2.966, -0.386, 17.541], [5.634, 0.583, 23.689], [7.383, 7.128, 23.333], [3.881, 0.622, 21.737], [9.173, 9.758, 20.057], [7.385, 8.595, 21.939], [5.634, 5.833, 23.703], [9.447, 8.503, 18.468], [0.381, 1.879, 23.327], [5.694, -0.569, 20.144], [5.633, 9.711, 22.22], [0.384, 5.878, 21.751], [9.13, 8.278, 23.761], [2.131, 9.714, 22.226], [5.63, 3.025, 23.75], [7.398, 5.996, 19.536], [3.925, 7.548, 19.11], [9.131, 1.662, 19.571], [9.042, 4.495, 19.959], [2.131, 0.587, 23.694], [9.131, 9.715, 22.227], [8.521, 3.055, 18.298], [2.136, 4.468, 22.227], [6.869, 1.924, 18.436], [9.129, 0.584, 23.7], [10.185, 1.204, 12.025], [7.371, 7.789, 18.506], [3.004, 8.165, 14.502], [9.49, 3.07, 13.678], [1.239, 0.189, 16.313], [2.414, 7.636, 10.57], [8.374, 6.865, 13.864], [4.51, 8.75, 15.664], [7.892, 4.977, 17.781], [3.919, 5.134, 13.14], [3.29, 2.816, 12.216], [0.774, 7.33, 18.414], [3.516, 5.207, 15.72], [0.35, -0.335, 18.006], [5.131, 3.633, 16.257], [7.682, 5.204, 14.848], [2.074, 9.747, 15.032], [1.601, 7.083, 13.333], [6.457, 4.901, 16.365], [7.45, 7.887, 15.713], [10.038, 0.287, 15.445], [0.674, 6.535, 16.502], [10.025, 8.168, 16.458], [8.545, 9.643, 15.546], [2.638, 6.435, 12.086], [9.857, 6.11, 15.053], [4.572, 0.956, 15.866]]}, "run_times": ["melt and quench of 2 cells with the learned potential PET-MAD, 64 runs (169 atoms): 2,224 to 4,476 s each on 4 vCPUs (AMD EPYC, Intel Xeon).", "r²SCAN relaxation, 128 runs (169 atoms): 119 to 1,225 s each on 16 vCPUs (AMD EPYC, Intel Xeon).", "HSE06 single point, 4 runs (169 atoms): 440 to 830 s each on 16 vCPUs (AMD EPYC, Intel Xeon)."]}